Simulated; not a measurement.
{"formula": "MgPtAu", "space_group": "Cm", "property": "Mössbauer parameters", "of": {"nucleus": "197Au"}, "method": {"name": "r²SCAN", "program": "dft", "known_error": "Those of linear gold(I) were 11 to 38% too small, and those of square-planar gold(III) up to 1.9 mm/s off, most of all where the measured one is near zero."}, "notes": ["Spin–orbit coupling is left out, which can move the gradients at and beside Pt and Au. In our tests it moved some heavy elements' by next to nothing, and Bi's in Bi₂Se₃ by over half.", "Where the asymmetry is near 1, the signs and Vzz's axis say little."], "values": {"sites": {"Au1": {"isomer_shift_mm_per_s": null, "quadrupole_splitting_mm_per_s": 1.8, "Vzz_1e21_V_per_m2": 14.8, "asymmetry": 0.97, "Vzz_axis": "along b"}, "Au2": {"isomer_shift_mm_per_s": null, "quadrupole_splitting_mm_per_s": 2.07, "Vzz_1e21_V_per_m2": 19.5, "asymmetry": 0.09, "Vzz_axis": "at 50° to its shortest bond (to Mg)"}}}, "structure": {"cell": {"a": 8.814, "b": 4.087, "c": 5.61, "beta": 105.7}, "sites": [["Mg", "2a", 0, 0, 0], ["Mg", "2a", 0.3159, 0, 0.6396], ["Pt", "2a", 0.3279, 0, 0.1327], ["Pt", "2a", 0.6594, 0, 0.818], ["Au", "2a", 0.6582, 0, 0.3149], ["Au", "2a", 0.9872, 0, 0.4971]], "relaxed_in": "r²SCAN", "starting_structure": "a calculated one from the Open Quantum Materials Database"}, "ground_state": {"method": "r²SCAN", "program": "dft", "energy_above_hull_meV_per_atom": 35, "magnetic_order": "none"}, "notes_on_the_results": {"notes": ["The parameters are for atoms at rest. Velocities are for the γ ray of 77.3 keV. The splitting has the sign of eQVzz, for the ground level's tabulated quadrupole moment Q of +547 mb (Stone, IAEA, INDC(NDS)-0833, 2021). A site's number counts its element's sites in the structure's order.", "At Au1 the isomer shift comes out as +1.46 mm/s.", "At Au2 the isomer shift comes out as +2.20 mm/s.", "By Löwdin's projections in the DFT code, Au1's d orbitals hold 9.76 electrons, and dxy + dx²−y² − (dxz + dyz)/2 − dz² is −0.03, with z along the axis of Vzz; Au2's d orbitals hold 9.76 electrons, and dxy + dx²−y² − (dxz + dyz)/2 − dz² is −0.02, with z along the axis of Vzz. These counts move charge from anions to cations, so they compare only between sites with like neighbours, and to about 0.03 electron. A positive imbalance makes Vzz more positive, but uneven p orbitals, which aren't counted, often outweigh it.", "The isomer shift is against a source in Pt, from the density at the nucleus by a straight line that is fitted to the measured shifts of 12 sites. It misses those by nearly a fifth of their range, so the shift isn't given as a value."]}, "run_times": {"this_property": ["r²SCAN single point with electric field gradients (6 atoms, 4,320 k-points): 39 s on 16 vCPUs (Intel Xeon).", "r²SCAN single point with electric field gradients on a coarser k-mesh as a check (6 atoms, 1,944 k-points): 59 s on 4 vCPUs (Intel Xeon).", "r²SCAN single point (6 atoms, 972 k-points): 55 s on 4 vCPUs (AMD EPYC).", "Together these used 18 vCPU-minutes."]}}